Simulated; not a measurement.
{"formula": "BaEuZr2O6", "space_group": "P4/mmm", "property": "refractive index and optical absorption", "method": {"name": "r²SCAN by independent particles, moved to HSE06's gap, without excitons, local fields, phonons or spin–orbit coupling", "program": "dft", "known_error": "We have no test on magnets, and in our tests on 54 other crystals with direct gaps over 1.2 eV, it missed the refractive index measured below the gap by 3% on average."}, "notes": ["The onsets share the error of HSE06's gap. In our tests on three rock-salt chalcogenides of divalent europium, HSE06's gap was 1 to 1.5 eV narrower than the measured one, and we have no test on its other compounds.", "The remaining notes are on the crystal's structure and ground state.", "r²SCAN can make the volume of a compound of divalent Eu 5% too small.", "r²SCAN puts europium's filled 4f states too high, so the real gap may be much wider than r²SCAN's.", "r²SCAN can choose the wrong magnetic order, or give one to a crystal that really has none."], "caution": "Some of these results are doubtful; see the notes after them.", "values": {"refractive_index_at_long_wavelengths": 2.04, "electronic_permittivity": 4.15, "refractive_index_at_589_nm": 2.12, "refractive_index_at_589_nm_by_polarisation": {"across c": 2.12, "along c": 2.11}, "birefringence_at_long_wavelengths": 0.003, "birefringence_at_589_nm": 0.01, "abbe_number": null, "onset_of_direct_absorption_at_1_per_μm_eV": 2.43, "onset_above_band_gap_eV": 0.03, "onset_of_direct_absorption_at_10_per_μm_eV": 5.03, "direct_absorption_at_589_nm_per_μm": 0, "efficiency_of_an_ideal_solar_cell_0.5_μm_thick_by_direct_absorption_percent": 13.5}, "structure": {"cell": {"a": 4.173, "c": 8.346}, "sites": [["Ba", "1a", 0, 0, 0], ["Eu", "1b", 0, 0, 0.5], ["Zr", "2h", 0.5, 0.5, 0.2538], ["O", "1c", 0.5, 0.5, 0], ["O", "1d", 0.5, 0.5, 0.5], ["O", "4i", 0, 0.5, 0.2577]], "relaxed_in": "r²SCAN", "starting_structure": "a calculated one from the Materials Project"}, "ground_state": {"method": "r²SCAN", "program": "dft", "energy_above_hull_meV_per_atom": 40, "magnetic_order": "ferromagnetic", "kind_of_order_is_decided_in_this_method": false}, "notes_on_the_results": {"notes": ["Every transition is moved up by 1.95 eV, which makes the least direct gap 2.40 eV, as in HSE06. That is also its band gap.", "The transition across r²SCAN's least direct gap, at Γ, is weak: its Kane energy 2|p|²/m is 0.06 eV, as a mean over polarisations (0.07 across c and 0.05 along c). Several states lie at each end, and the Kane energy is summed over those at one end. No transition at that point up to 3.0 eV higher has a mean Kane energy of 1 eV.", "The polarisations' onsets lie close together: their spread, from where one reaches 1 per μm to where all do, is 0.02 eV.", "Up to 9 eV, the mean ε₂, smoothed by 0.1 eV, has peaks of 0.69 at 3.3 eV, 0.77 at 5.0 eV and 7.8 at 8.8 eV.", "The mean index rises by 0.1168 from 656 to 486 nm, for an Abbe number of 9.6, which doesn't count, since the crystal absorbs at or near those wavelengths.", "Sunlight (AM1.5G) offers 7.5 mA/cm² above the band gap of 2.40 eV, of which a film 500 nm thick on a mirror, with no reflection at its front, absorbs 7.0. With only the radiative loss of a perfect absorber with that gap, a film's efficiency would be 13.5%. That is as uncertain as the absorption near the edge.", "The shift exceeds the gap that it corrects, so the strength of the absorption near the edge is uncertain. Where that absorption is strong, the index is uncertain too, even at long wavelengths. In a magnet one shift for all transitions is crude, and those within an ion's own shell, which colour many such crystals, are missing. r²SCAN misplaces the f levels of Eu, so the transitions from or to them are unreliable.", "The remaining notes are on the crystal's structure and ground state.", "Another structure of this formula, one from the Materials Project in space group P4/mmm too but with its atoms arranged differently, lies 7 meV per atom below the crystal.", "The magnetic order is undecided, since the lowest states are too close to rank with confidence."]}, "run_times": {"this_property": ["HSE06 single point with band energies (10 atoms, 75 k-points, bands at 5 k-points, spin-polarised): 22 s on 16 vCPUs (Intel Xeon 6975P-C).", "r²SCAN single point with independent-particle optics (10 atoms, 392 k-points, 196-point k-mesh for the optics, 106 bands, k·p interpolation between the k-points, spin-polarised): 1.8 min on 4 vCPUs (Intel Xeon).", "r²SCAN single point with independent-particle optics (10 atoms, 392 k-points, 1 k-point for the optics, 40 empty bands, spin-polarised): 2.9 min on 4 vCPUs (Intel Xeon).", "Together these used 25 vCPU-minutes."]}}